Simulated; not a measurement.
{"material": "PtAg3", "structure_type": "space group Pm-3m", "space_group": "Pm-3m (221)", "method": "Plane-wave PAW DFT, on a perfect, fully ordered crystal. r²SCAN, PBEsol and RPBE each relaxed it at 0 K within its space group, and searched its primitive cell for a lower electronic or magnetic state. Each keeps its own lattice. The main method is r²SCAN, whose lattice and moments any further method takes, with no such search. Spin–orbit coupling is left out unless it's named. Each film or square line is a flawless single crystal at 295 K, with the bulk's bands, and with walls that are assumed to scatter every electron diffusely. Grain boundaries, liners, surface states and confinement are left out, so the narrowest widths only show that model's limit. It's solved in the relaxation-time approximation, in which each state takes the transport time of the nearest patch of the Fermi surface in the bulk's full Boltzmann solution for scattering by phonons. A mean is over 192 evenly spread orientations, as for long grains in series.", "lab_check": "This model passed its lab check on elemental metals' films. With diffuse faces the main method differed from 16 measured rises in resistivity of thin single-crystal films, of 6 elemental metals and nearly all from one laboratory, by 39% on average (12 too low), where our limit for passing is 50%, and gave about half of the one magnet's. It differed from 12 less certain values by a factor of 1.5 on average. An earlier study of this model missed a stricter limit on more films. Lines are unchecked. No compound has a firm check.", "conventional_cell_by_method": {"r²SCAN": {"a_A": 4.0523}, "PBEsol": {"a_A": 4.009}, "RPBE": {"a_A": 4.1376}}, "primitive_cell_in_r²SCAN": {"vectors_A": [[4.0523, 0.0, 0.0], [0.0, 4.0523, 0.0], [0.0, 0.0, 4.0523]], "fractional_sites": [["Pt", 0.0, 0.0, 0.0], ["Ag", 0.0, 0.5, 0.5], ["Ag", 0.5, 0.0, 0.5], ["Ag", 0.5, 0.5, 0.0]]}, "largest_difference_from_a_fuller_solution_on_the_Cartesian_axes_at_5_to_20_nm_percent": {"r²SCAN": 0.6, "PBEsol": 1.2, "RPBE": 0.6, "r²SCAN with spin–orbit coupling": 0.4}, "widths_nm": [2, 3, 4, 5, 7, 10, 15, 20, 30, 50], "mean_resistivity_uohm_cm": {"r²SCAN": {"bulk": 2.57, "film": [21.7, 16.1, 13.2, 11.3, 9.11, 7.35, 5.89, 5.12, 4.3, 3.61], "line": [53.5, 36.8, 28.4, 23.3, 17.5, 13.1, 9.6, 7.85, 6.07, 4.63]}, "PBEsol": {"bulk": 2.71, "film": [21.0, 15.7, 12.9, 11.1, 8.97, 7.28, 5.88, 5.13, 4.35, 3.68], "line": [50.7, 34.9, 27.0, 22.3, 16.8, 12.6, 9.34, 7.68, 6.0, 4.64]}, "RPBE": {"bulk": 3.14, "film": [23.9, 17.8, 14.6, 12.6, 10.2, 8.3, 6.71, 5.87, 4.98, 4.23], "line": [57.4, 39.6, 30.6, 25.2, 19.0, 14.3, 10.6, 8.74, 6.84, 5.31]}, "r²SCAN with spin–orbit coupling": {"bulk": 2.9, "film": [23.8, 17.7, 14.4, 12.4, 9.99, 8.07, 6.48, 5.64, 4.75, 4.01], "line": [57.6, 39.6, 30.6, 25.2, 18.9, 14.2, 10.4, 8.55, 6.64, 5.1]}}, "least_and_most_of_the_orientations_tried_in_r²SCAN_uohm_cm": {"film": {"5 nm": [8.46, 15.8], "10 nm": [5.99, 9.37], "20 nm": [4.54, 5.96]}, "line": {"5 nm": [18.9, 28.7], "10 nm": [11.3, 15.5], "20 nm": [7.21, 8.84]}}, "by_top_face_in_r²SCAN_uohm_cm": {"(001), with the current along [100]": {"film": {"5 nm": 11.0, "10 nm": 7.11, "20 nm": 4.96}, "line": {"5 nm": 25.2, "10 nm": 13.8, "20 nm": 8.02}}, "(001), with the current at right angles to [100]": {"film": {"5 nm": 11.0, "10 nm": 7.11, "20 nm": 4.96}, "line": {"5 nm": 25.2, "10 nm": 13.8, "20 nm": 8.02}}, "(110), with the current along [001]": {"film": {"5 nm": 12.9, "10 nm": 8.03, "20 nm": 5.36}, "line": {"5 nm": 25.3, "10 nm": 13.9, "20 nm": 8.09}}, "(110), with the current at right angles to [001]": {"film": {"5 nm": 15.8, "10 nm": 9.37, "20 nm": 5.96}, "line": {"5 nm": 23.3, "10 nm": 13.1, "20 nm": 7.85}}, "(111), with the current along [10-1]": {"film": {"5 nm": 12.6, "10 nm": 7.78, "20 nm": 5.24}, "line": {"5 nm": 23.1, "10 nm": 12.9, "20 nm": 7.77}}, "(111), with the current at right angles to [10-1]": {"film": {"5 nm": 12.6, "10 nm": 7.78, "20 nm": 5.24}, "line": {"5 nm": 24.0, "10 nm": 13.4, "20 nm": 7.99}}}, "mean_resistivity_of_a_10_nm_line": {"range_across_methods_as_percent_of_their_mean": 13.0, "over_copper's_in_the_same_functional": {"r²SCAN": 1.61, "PBEsol": 1.57, "RPBE": 1.65, "r²SCAN with spin–orbit coupling": 1.74}}, "mean_resistivity_of_a_5_nm_line": {"range_across_methods_as_percent_of_their_mean": 12.0, "over_copper's_in_the_same_functional": {"r²SCAN": 1.61, "PBEsol": 1.55, "RPBE": 1.64, "r²SCAN with spin–orbit coupling": 1.73}}, "run_times": ["r²SCAN relaxation of the crystal, with a search for lower electronic states, in the DFT code (4 atoms): 51 s on 32 vCPUs (Intel Xeon).", "PBEsol relaxation of the crystal, with a search for lower electronic states, in the DFT code (4 atoms): 31 s on 32 vCPUs (AMD EPYC).", "RPBE relaxation of the crystal, with a search for lower electronic states, in the DFT code (4 atoms): 21 s on 32 vCPUs (Intel Xeon).", "r²SCAN phonons and phonon-limited resistivity, in the DFT code (4 atoms): 44 s on one H100.", "PBEsol phonons and phonon-limited resistivity, in the DFT code (4 atoms): 169 s on 32 vCPUs (AMD EPYC).", "RPBE phonons and phonon-limited resistivity, in the DFT code (4 atoms): 31 s on one H100.", "r²SCAN with spin–orbit coupling phonons and phonon-limited resistivity, in the DFT code (4 atoms): 3,472 s on 32 vCPUs (AMD EPYC 9755)."]}